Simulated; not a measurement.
{"formula": "Sr2MgPt3Al4", "space_group": "P-4m2", "property": "Bader charges", "method": {"name": "r²SCAN, with Bader's analysis of the density", "program": "our DFT code", "known_error": "In our tests on over 100 crystals, our DFT code's and VASP's mean charges of an element differed by 0.01 e in the median, and by about 0.3 e at most, in perchlorates, where our DFT code's match a calculation with all the electrons."}, "notes": ["Sites are numbered by element in the order of the structure's list, and are given only where an element's atoms differ by 0.05 e or more.", "A Bader charge is not an oxidation state: in a salt it's usually smaller, and in an alloy it also counts how the atoms share the space.", "Our own script averages the atoms' charges, and gives any maximum of the density on a bond between two like atoms of a non-metal or metalloid to those atoms.", "Electrons between the atoms, as in an electride, count as an atom's unless the density has a maximum there.", "The values leave out spin–orbit coupling."], "structure": {"cell": {"a": 4.313, "c": 11.017}, "sites": [["Sr", "2g", 0, 0.5, 0.258], ["Mg", "1a", 0, 0, 0], ["Pt", "1b", 0.5, 0.5, 0], ["Pt", "2g", 0, 0.5, 0.624], ["Al", "1c", 0.5, 0.5, 0.5], ["Al", "1d", 0, 0, 0.5], ["Al", "2g", 0, 0.5, 0.8572]], "relaxed_in": "r²SCAN", "starting_structure": "a calculated one from the Alexandria database"}, "values": {"mean_charges_e": {"Sr": 1.37, "Mg": 1.45, "Pt": -3.0, "Al": 1.2}, "charges_of_unlike_sites_e": {"Pt1": -2.8, "Pt2": -3.09, "Al1": 1.78, "Al2": 1.8, "Al3": 0.61}, "mean_basin_volumes_Å3": {"Sr": 18.2, "Mg": 7.0, "Pt": 37.1, "Al": 12.6}}, "ground_state": {"method": "r²SCAN", "program": "our DFT code", "energy_above_hull_meV_per_atom": 88, "magnetic_order": "none"}, "run_times": {"this_property": ["Our DFT code, r²SCAN single point with Bader charges (10 atoms, 432 k-points): 36 s on 4 vCPUs (Intel Xeon)."]}}